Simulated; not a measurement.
{"formula": "Nb2Se3S", "space_group": "P3m1", "property": "magnetic moments under pressure", "method": {"name": "r²SCAN+rVV10, from cells of slightly less and more volume with the shape and atoms relaxed, at 0 K", "program": "dft", "known_error": "In our tests of r²SCAN on three strongly magnetic metals, the net moment's fall with pressure was within 12% of the measured one in two of them, but three times too small in YFe₂, and in 29 crystals whose d ln m/d ln V was 1 or more, another meta-GGA found no magnetic order in half, and typically differed by a factor of two in the rest."}, "notes": ["Its molecules, chains or layers are only weakly bound to one another, so the modulus, and any slope per GPa, is rough.", "The remaining notes are on the crystal's structure and ground state.", "r²SCAN+rVV10 can give a metal moments that are too large, or that the real one lacks, and can choose the wrong order."], "caution": "The crystal's structure or ground state is in some doubt; see the notes after the results.", "structure": {"cell": {"a": 3.442, "c": 12.649}, "sites": [["Nb", "1a", 0, 0, 0], ["Nb", "1a", 0, 0, 0.4854], ["Se", "1b", "1/3", "2/3", 0.1325], ["Se", "1b", "1/3", "2/3", 0.8673], ["Se", "1c", "2/3", "1/3", 0.6202], ["S", "1c", "2/3", "1/3", 0.3674]], "relaxed_in": "r²SCAN+rVV10", "starting_structure": "a calculated one from the Open Quantum Materials Database"}, "values": {"log_moment_slope_with_log_volume": 0.73, "hydrostatic_bulk_modulus_GPa": 35.1}, "ground_state": {"method": "r²SCAN+rVV10", "program": "dft", "energy_above_hull_meV_per_atom": 8, "magnetic_order": "ferromagnetic", "kind_of_order_is_decided_in_this_method": false}, "notes_on_the_results": {"notes": ["With 2% less and more volume (steps of 0.02 in ln V), and the shape and atoms relaxed, in the same magnetic order, the pressure changes by +0.78 and −0.63 GPa, which is a bulk modulus of 35.1 GPa. Each 1% of volume changes a by 0.12% and c by 0.76%.", "The integral of the spin density's size, which is 0.32 μB per atom, changes by −1.69% when squeezed and by +1.22% when stretched, so d ln m/d ln V is 0.73. The net moment changes by −0.023 and +0.014 μB per formula unit.", "The remaining notes are on the crystal's structure and ground state.", "The magnetic order is undecided, since the lowest states are too close to rank with confidence."]}, "run_times": {"this_property": ["r²SCAN+rVV10 relaxation in a fixed cell, 5 runs (6 atoms, 784 k-points, spin-polarised): from 22 s (3 steps) to 32 s (4 steps) on 16 vCPUs (AMD EPYC), summing to 2.2 min."]}}